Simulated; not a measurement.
{"formula": "Zr9Mo4O3", "space_group": "P6_3/mmc", "property": "Raman spectrum", "method": {"name": "harmonic modes at Γ, from force constants by perturbation theory in r²SCAN", "program": "The DFT code, with our own scripts for the modes and their symmetries", "known_error": "In our tests on 8 metals, half of 23 measured Raman lines were met within 2.1%, but three were 13 to 15% off."}, "notes": ["The lines' areas aren't calculated.", "The k-points can move a metal's low modes far: in our tests a denser mesh raised one by half in one metal, and made a large imaginary one real in another."], "caution": "Some of these results are doubtful; see the notes after them.", "structure": {"cell": {"a": 8.654, "c": 8.493}, "sites": [["Zr", "6h", 0.4539, 0.9078, 0.25], ["Zr", "12k", 0.2052, 0.4104, 0.562], ["Mo", "2a", 0, 0, 0], ["Mo", "6h", 0.1077, 0.2154, 0.25], ["O", "6g", 0.5, 0, 0]], "relaxed_in": "r²SCAN", "starting_structure": "a calculated one from the Materials Cloud three-dimensional crystals database, as copied in the data set Massive Atomic Diversity"}, "values": {"lines_allowed_by_symmetry": 16, "strongest_line_cm-1": null, "strongest_line_percent_of_area": null, "strongest_line_efficiency_1e-9_per_cm_per_sr": null, "total_efficiency_1e-9_per_cm_per_sr": null, "lines": [{"frequency_cm-1": 109, "symmetry": "E1g", "kinetic_energy_and_motion": "Zr 83%, Mo 17%"}, {"frequency_cm-1": 120, "symmetry": "E2g", "kinetic_energy_and_motion": "Zr 72%, Mo 28%"}, {"frequency_cm-1": 126, "symmetry": "E2g", "kinetic_energy_and_motion": "Zr 91%"}, {"frequency_cm-1": 135, "symmetry": "E2g", "kinetic_energy_and_motion": "Mo 54%, Zr 46%"}, {"frequency_cm-1": 149, "symmetry": "E2g", "kinetic_energy_and_motion": "Zr 75%, Mo 25%"}, {"frequency_cm-1": 149, "symmetry": "E1g", "kinetic_energy_and_motion": "Zr 95%"}, {"frequency_cm-1": 159, "symmetry": "A1g", "kinetic_energy_and_motion": "Zr 99%"}, {"frequency_cm-1": 169, "symmetry": "E1g", "kinetic_energy_and_motion": "Zr 73%, Mo 27%"}, {"frequency_cm-1": 177, "symmetry": "E1g", "kinetic_energy_and_motion": "Mo 50%, Zr 50%"}, {"frequency_cm-1": 183, "symmetry": "A1g", "kinetic_energy_and_motion": "Zr 100%"}, {"frequency_cm-1": 199, "symmetry": "E2g", "kinetic_energy_and_motion": "Mo 56%, Zr 44%"}, {"frequency_cm-1": 212, "symmetry": "E2g", "kinetic_energy_and_motion": "Zr 98%"}, {"frequency_cm-1": 224, "symmetry": "A1g", "kinetic_energy_and_motion": "Zr 99%"}, {"frequency_cm-1": 225, "symmetry": "E2g", "kinetic_energy_and_motion": "Zr 73%, Mo 27%"}, {"frequency_cm-1": 239, "symmetry": "A1g", "kinetic_energy_and_motion": "Mo 98%"}, {"frequency_cm-1": 264, "symmetry": "E1g", "kinetic_energy_and_motion": "Zr 100%"}], "optical_modes_by_where_symmetry_allows_them": {"Raman": "4A1g + 5E1g + 7E2g", "infrared": "6A2u + 10E1u", "neither Raman nor infrared": "2A1u + 3A2g + 4B1g + 4B1u + B2g + 7B2u + 9E2u"}}, "ground_state": {"method": "r²SCAN", "program": "dft", "energy_above_hull_meV_per_atom": 0, "magnetic_order": "none"}, "notes_on_the_results": {"notes": ["In r²SCAN the crystal has no gap, so any laser would be in resonance.", "A separate calculation of its harmonic spectrum, by frozen waves, found no imaginary mode at its own wavevectors."]}, "run_times": {"this_property": ["r²SCAN DFPT Γ-point phonons with their ground state (32 atoms, 6×6×6 k-mesh): 2.8 h on 16 vCPUs (AMD EPYC)."]}}